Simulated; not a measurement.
{"material": "amorphous Y₀.₉B₀.₁O₁.₅ on GaN", "family": "amorphous insulators on GaN and silicon carbide", "design": {"channel": "GaN", "host": "Y", "guest": "B", "share": 0.1, "nitrogen": 0}, "what": "one periodic stack of amorphous Y₀.₉B₀.₁O₁.₅ and GaN(0001), with two interfaces", "formula": "Ga120Y38B4H18N120O72", "method": "Quenched from the melt with the learned potential PET-MAD, and partly relaxed in r²SCAN with the channel's inner planes held. The barriers use this stack's line-up, HSE06 edges for the channel, and dielectric-dependent PBE0 edges for the vibrating glass. The channel is two mirrored halves, whose backs are capped with hydrogen and face each other across a gap.", "check_against_measurements": {"summary": "Barriers for holes were compared with 18 photoemission values from three groups, mostly of simple oxides on GaN. A change of insulator within one group's values was 0.63 eV off, against 1.03 eV for predicting no change, but among the metal oxides alone it was hardly better than predicting no change. Barriers for electrons failed the same check (1.6 eV off, no better than no change), and oxynitrides, the interface's own dipole and the other properties are unchecked.", "properties": {"barrier for holes": {"bar": "missed, with an error in a change of 0.63 eV, where 0.5 was allowed and predicting no change gives 1.03", "least_change_taken_as_resolved": "0.65 eV"}}, "failed": {"barrier for electrons": "an error in a change of 1.63 eV, against a bar of 0.50 and 1.60 for predicting no change"}}, "known_limit": "Against 12 measured cases on GaN and SiC, ten of this method's conduction edges were within about 0.8 eV, as often high as low. MgO's was about 3 eV too low, and that of an oxide of Al and Ti 1.5 eV too high. So a change in the barrier for electrons between insulators was no better than predicting none.", "caveats": ["By our own rule, a cell is partly crystallised if its cations' strongest Bragg peak is over half a perfect crystal's. Glassy ones have 0.15 to 0.4 of it, and some lie between.", "The hybrid's gaps of these glasses can miss those of real films by about 2 eV either way. Silica's is 9.9 eV against a measured 8.9 (Afanas'ev and Stesmans, 2000), and MgO's barriers on GaN are 2.3 eV for holes and 0.1 for electrons, against a measured 1.2 and 2.8 (Supardan and colleagues, 2019)."], "quench_ps": 13.8, "partly_crystallised": false, "strongest_bragg_peak_of_the_cations": 0.244, "barriers_ev": {"electrons": 1.459, "holes": 1.334}, "r2scan_gap_at_one_k_point_ev": 2.289, "largest_force_left_ev_angstrom": 0.068, "structure_from_learned_potential": {"lattice_angstrom": [[9.567, 5.524, 0.0], [-9.567, 5.524, 0.0], [0.0, 0.0, 45.548]], "sites_fractional": [["Ga", 0.9963, 0.5014, 0.6146], ["Ga", 0.1668, 0.838, 0.6174], ["Ga", 0.9911, 0.9922, 0.6156], ["Ga", 0.1683, 0.3246, 0.6121], ["Ga", 0.3233, 0.658, 0.6178], ["Ga", 0.3352, 0.1656, 0.6176], ["Ga", 0.4959, 0.4994, 0.6189], ["Ga", 0.659, 0.8279, 0.6163], ["Ga", 0.4936, 0.9938, 0.6154], ["Ga", 0.6608, 0.3325, 0.6131], ["Ga", 0.8315, 0.6629, 0.6169], ["Ga", 0.8357, 0.1719, 0.6167], ["N", 0.1643, 0.6691, 0.6027], ["N", 0.3318, 0.0003, 0.6019], ["N", 0.1634, 0.154, 0.601], ["N", 0.3326, 0.4986, 0.6018], ["N", 0.492, 0.8245, 0.6023], ["N", 0.4932, 0.3341, 0.6018], ["N", 0.664, 0.6638, 0.6032], ["N", 0.8262, 0.999, 0.6028], ["N", 0.6641, 0.1636, 0.6022], ["N", 0.8305, 0.4987, 0.6008], ["N", 0.9972, 0.8293, 0.602], ["N", 0.0015, 0.3349, 0.6018], ["Ga", 0.1673, 0.6678, 0.5595], ["Ga", 0.3328, 0.0003, 0.5592], ["Ga", 0.1667, 0.1639, 0.5586], ["Ga", 0.3347, 0.5011, 0.5591], ["Ga", 0.4988, 0.8317, 0.5594], ["Ga", 0.4979, 0.3337, 0.5591], ["Ga", 0.6662, 0.6657, 0.5598], ["Ga", 0.8323, 0.9999, 0.5594], ["Ga", 0.6664, 0.1658, 0.5591], ["Ga", 0.8333, 0.5006, 0.5584], ["Ga", 1.0, 0.8326, 0.5594], ["Ga", 0.9998, 0.3334, 0.5587], ["N", 0.0, 0.5, 0.5449], ["N", 0.1667, 0.8333, 0.5449], ["N", 0.0, 0.0, 0.5449], ["N", 0.1667, 0.3333, 0.5449], ["N", 0.3333, 0.6667, 0.5449], ["N", 0.3333, 0.1667, 0.5449], ["N", 0.5, 0.5, 0.5449], ["N", 0.6667, 0.8333, 0.5449], ["N", 0.5, 0.0, 0.5449], ["N", 0.6667, 0.3333, 0.5449], ["N", 0.8333, 0.6667, 0.5449], ["N", 0.8333, 0.1667, 0.5449], ["Ga", 0.0, 0.5, 0.502], ["Ga", 0.1667, 0.8333, 0.502], ["Ga", 0.0, 0.0, 0.502], ["Ga", 0.1667, 0.3333, 0.502], ["Ga", 0.3333, 0.6667, 0.502], ["Ga", 0.3333, 0.1667, 0.502], ["Ga", 0.5, 0.5, 0.502], ["Ga", 0.6667, 0.8333, 0.502], ["Ga", 0.5, 0.0, 0.502], ["Ga", 0.6667, 0.3333, 0.502], ["Ga", 0.8333, 0.6667, 0.502], ["Ga", 0.8333, 0.1667, 0.502], ["N", 0.1667, 0.6667, 0.4879], ["N", 0.3333, 1.0, 0.4879], ["N", 0.1667, 0.1667, 0.4879], ["N", 0.3333, 0.5, 0.4879], ["N", 0.5, 0.8333, 0.4879], ["N", 0.5, 0.3333, 0.4879], ["N", 0.6667, 0.6667, 0.4879], ["N", 0.8333, 1.0, 0.4879], ["N", 0.6667, 0.1667, 0.4879], ["N", 0.8333, 0.5, 0.4879], ["N", 0.0, 0.8333, 0.4879], ["N", 1.0, 0.3333, 0.4879], ["Ga", 0.1667, 0.6667, 0.4449], ["Ga", 0.3333, 1.0, 0.4449], ["Ga", 0.1667, 0.1667, 0.4449], ["Ga", 0.3333, 0.5, 0.4449], ["Ga", 0.5, 0.8333, 0.4449], ["Ga", 0.5, 0.3333, 0.4449], ["Ga", 0.6667, 0.6667, 0.4449], ["Ga", 0.8333, 1.0, 0.4449], ["Ga", 0.6667, 0.1667, 0.4449], ["Ga", 0.8333, 0.5, 0.4449], ["Ga", 0.0, 0.8333, 0.4449], ["Ga", 1.0, 0.3333, 0.4449], ["N", 0.0, 0.5, 0.4309], ["N", 0.1667, 0.8333, 0.4309], ["N", 0.0, 0.0, 0.4309], ["N", 0.1667, 0.3333, 0.4309], ["N", 0.3333, 0.6667, 0.4309], ["N", 0.3333, 0.1667, 0.4309], ["N", 0.5, 0.5, 0.4309], ["N", 0.6667, 0.8333, 0.4309], ["N", 0.5, 0.0, 0.4309], ["N", 0.6667, 0.3333, 0.4309], ["N", 0.8333, 0.6667, 0.4309], ["N", 0.8333, 0.1667, 0.4309], ["Ga", 0.0, 0.5, 0.3879], ["Ga", 0.1667, 0.8333, 0.3879], ["Ga", 0.0, 0.0, 0.3879], ["Ga", 0.1667, 0.3333, 0.3879], ["Ga", 0.3333, 0.6667, 0.3879], ["Ga", 0.3333, 0.1667, 0.3879], ["Ga", 0.5, 0.5, 0.3879], ["Ga", 0.6667, 0.8333, 0.3879], ["Ga", 0.5, 0.0, 0.3879], ["Ga", 0.6667, 0.3333, 0.3879], ["Ga", 0.8333, 0.6667, 0.3879], ["Ga", 0.8333, 0.1667, 0.3879], ["N", 0.1667, 0.6667, 0.3739], ["N", 0.3333, 1.0, 0.3739], ["N", 0.1667, 0.1667, 0.3739], ["N", 0.3333, 0.5, 0.3739], ["N", 0.5, 0.8333, 0.3739], ["N", 0.5, 0.3333, 0.3739], ["N", 0.6667, 0.6667, 0.3739], ["N", 0.8333, 1.0, 0.3739], ["N", 0.6667, 0.1667, 0.3739], ["N", 0.8333, 0.5, 0.3739], ["N", 0.0, 0.8333, 0.3739], ["N", 1.0, 0.3333, 0.3739], ["H", 0.3333, 1.0, 0.3515], ["H", 0.1667, 0.1667, 0.3515], ["H", 0.3333, 0.5, 0.3515], ["H", 0.5, 0.8333, 0.3515], ["H", 0.6667, 0.6667, 0.3515], ["H", 0.6667, 0.1667, 0.3515], ["H", 0.8333, 0.5, 0.3515], ["H", 0.0, 0.8333, 0.3515], ["H", 1.0, 0.3333, 0.3515], ["Ga", 0.0083, 0.5065, 0.0008], ["Ga", 0.173, 0.8392, 0.9969], ["Ga", 0.004, 0.0044, 0.9967], ["Ga", 0.1741, 0.3424, 0.0009], ["Ga", 0.3411, 0.6805, 0.9999], ["Ga", 0.3338, 0.1713, 0.9967], ["Ga", 0.4996, 0.5043, 0.0025], ["Ga", 0.6664, 0.8345, 0.0024], ["Ga", 0.5089, 0.0165, 0.9989], ["Ga", 0.6765, 0.3447, 0.0028], ["Ga", 0.8331, 0.6699, 0.0041], ["Ga", 0.8401, 0.1734, 0.0015], ["N", 0.1715, 0.6753, 0.014], ["N", 0.3356, 0.0072, 0.0127], ["N", 0.1688, 0.1711, 0.0126], ["N", 0.3368, 0.5107, 0.0152], ["N", 0.505, 0.847, 0.0145], ["N", 0.503, 0.336, 0.0132], ["N", 0.666, 0.667, 0.0162], ["N", 0.8387, 0.0036, 0.0137], ["N", 0.675, 0.1776, 0.0148], ["N", 0.842, 0.507, 0.0157], ["N", 0.0045, 0.8388, 0.0126], ["N", 0.0072, 0.3391, 0.0147], ["Ga", 0.1676, 0.6686, 0.0566], ["Ga", 0.3334, 0.0008, 0.0558], ["Ga", 0.1668, 0.1666, 0.056], ["Ga", 0.3332, 0.5017, 0.0575], ["Ga", 0.5001, 0.8352, 0.057], ["Ga", 0.4993, 0.3325, 0.0568], ["Ga", 0.6661, 0.6665, 0.0583], ["Ga", 0.8351, 0.0005, 0.0567], ["Ga", 0.6672, 0.167, 0.0574], ["Ga", 0.8349, 0.5006, 0.0581], ["Ga", 0.0025, 0.8356, 0.0563], ["Ga", 0.0012, 0.3342, 0.0573], ["N", 0.0, 0.5, 0.0711], ["N", 0.1667, 0.8333, 0.0711], ["N", 0.0, 0.0, 0.0711], ["N", 0.1667, 0.3333, 0.0711], ["N", 0.3333, 0.6667, 0.0711], ["N", 0.3333, 0.1667, 0.0711], ["N", 0.5, 0.5, 0.0711], ["N", 0.6667, 0.8333, 0.0711], ["N", 0.5, 0.0, 0.0711], ["N", 0.6667, 0.3333, 0.0711], ["N", 0.8333, 0.6667, 0.0711], ["N", 0.8333, 0.1667, 0.0711], ["Ga", 0.0, 0.5, 0.114], ["Ga", 0.1667, 0.8333, 0.114], ["Ga", 0.0, 0.0, 0.114], ["Ga", 0.1667, 0.3333, 0.114], ["Ga", 0.3333, 0.6667, 0.114], ["Ga", 0.3333, 0.1667, 0.114], ["Ga", 0.5, 0.5, 0.114], ["Ga", 0.6667, 0.8333, 0.114], ["Ga", 0.5, 0.0, 0.114], ["Ga", 0.6667, 0.3333, 0.114], ["Ga", 0.8333, 0.6667, 0.114], ["Ga", 0.8333, 0.1667, 0.114], ["N", 0.1667, 0.6667, 0.1281], ["N", 0.3333, 1.0, 0.1281], ["N", 0.1667, 0.1667, 0.1281], ["N", 0.3333, 0.5, 0.1281], ["N", 0.5, 0.8333, 0.1281], ["N", 0.5, 0.3333, 0.1281], ["N", 0.6667, 0.6667, 0.1281], ["N", 0.8333, 1.0, 0.1281], ["N", 0.6667, 0.1667, 0.1281], ["N", 0.8333, 0.5, 0.1281], ["N", 0.0, 0.8333, 0.1281], ["N", 1.0, 0.3333, 0.1281], ["Ga", 0.1667, 0.6667, 0.1711], ["Ga", 0.3333, 1.0, 0.1711], ["Ga", 0.1667, 0.1667, 0.1711], ["Ga", 0.3333, 0.5, 0.1711], ["Ga", 0.5, 0.8333, 0.1711], ["Ga", 0.5, 0.3333, 0.1711], ["Ga", 0.6667, 0.6667, 0.1711], ["Ga", 0.8333, 1.0, 0.1711], ["Ga", 0.6667, 0.1667, 0.1711], ["Ga", 0.8333, 0.5, 0.1711], ["Ga", 0.0, 0.8333, 0.1711], ["Ga", 1.0, 0.3333, 0.1711], ["N", 0.0, 0.5, 0.1851], ["N", 0.1667, 0.8333, 0.1851], ["N", 0.0, 0.0, 0.1851], ["N", 0.1667, 0.3333, 0.1851], ["N", 0.3333, 0.6667, 0.1851], ["N", 0.3333, 0.1667, 0.1851], ["N", 0.5, 0.5, 0.1851], ["N", 0.6667, 0.8333, 0.1851], ["N", 0.5, 0.0, 0.1851], ["N", 0.6667, 0.3333, 0.1851], ["N", 0.8333, 0.6667, 0.1851], ["N", 0.8333, 0.1667, 0.1851], ["Ga", 0.0, 0.5, 0.2281], ["Ga", 0.1667, 0.8333, 0.2281], ["Ga", 0.0, 0.0, 0.2281], ["Ga", 0.1667, 0.3333, 0.2281], ["Ga", 0.3333, 0.6667, 0.2281], ["Ga", 0.3333, 0.1667, 0.2281], ["Ga", 0.5, 0.5, 0.2281], ["Ga", 0.6667, 0.8333, 0.2281], ["Ga", 0.5, 0.0, 0.2281], ["Ga", 0.6667, 0.3333, 0.2281], ["Ga", 0.8333, 0.6667, 0.2281], ["Ga", 0.8333, 0.1667, 0.2281], ["N", 0.1667, 0.6667, 0.2421], ["N", 0.3333, 1.0, 0.2421], ["N", 0.1667, 0.1667, 0.2421], ["N", 0.3333, 0.5, 0.2421], ["N", 0.5, 0.8333, 0.2421], ["N", 0.5, 0.3333, 0.2421], ["N", 0.6667, 0.6667, 0.2421], ["N", 0.8333, 1.0, 0.2421], ["N", 0.6667, 0.1667, 0.2421], ["N", 0.8333, 0.5, 0.2421], ["N", 0.0, 0.8333, 0.2421], ["N", 1.0, 0.3333, 0.2421], ["H", 0.3333, 1.0, 0.2645], ["H", 0.1667, 0.1667, 0.2645], ["H", 0.3333, 0.5, 0.2645], ["H", 0.5, 0.8333, 0.2645], ["H", 0.6667, 0.6667, 0.2645], ["H", 0.6667, 0.1667, 0.2645], ["H", 0.8333, 0.5, 0.2645], ["H", 0.0, 0.8333, 0.2645], ["H", 1.0, 0.3333, 0.2645], ["O", 0.7124, 0.1002, 0.7616], ["O", 0.3809, 0.0667, 0.9067], ["Y", 0.8769, 0.4018, 0.8045], ["O", 0.1775, 0.8448, 0.9559], ["O", 0.7022, 0.2151, 0.8282], ["Y", 0.3863, 0.5901, 0.7937], ["O", 0.4704, 0.4909, 0.9618], ["Y", 0.9347, 0.2007, 0.7389], ["O", 0.5623, 0.391, 0.8467], ["O", 0.8085, 0.6442, 0.9631], ["O", 0.4707, 0.3311, 0.7378], ["O", 0.5888, 0.5726, 0.7915], ["O", 0.0692, 0.9198, 0.8898], ["O", 0.35, 0.1692, 0.6594], ["Y", 0.112, 0.4115, 0.6754], ["O", 0.0111, 0.4965, 0.9608], ["O", 0.1313, 0.2695, 0.7089], ["O", 0.3142, 0.5331, 0.7451], ["O", 0.9243, 0.7518, 0.7185], ["O", 0.1704, 0.2915, 0.6512], ["Y", 0.654, 0.8705, 0.7447], ["O", 0.6954, 0.9293, 0.8401], ["Y", 0.5893, 0.6652, 0.9255], ["O", 0.3362, 0.5749, 0.8443], ["O", 0.2993, 0.2296, 0.8784], ["Y", 0.4617, 0.6663, 0.6872], ["Y", 0.2019, 0.111, 0.9154], ["O", 0.2154, 0.036, 0.7165], ["Y", 0.4783, 0.1575, 0.8632], ["Y", 0.1015, 0.9024, 0.8406], ["O", 0.6829, 0.2559, 0.8969], ["Y", 0.084, 0.2181, 0.8086], ["O", 0.0657, 0.1282, 0.7633], ["O", 0.0204, 0.3372, 0.8361], ["O", 0.6531, 0.3522, 0.6525], ["Y", 0.6668, 0.0147, 0.6789], ["O", 0.2681, 0.7061, 0.8954], ["Y", 0.5161, 0.3538, 0.6845], ["O", 0.8924, 0.4767, 0.8517], ["O", 0.7094, 0.4024, 0.7774], ["O", 0.333, 0.1953, 0.9564], ["Y", 0.8393, 0.239, 0.8659], ["Y", 0.5266, 0.2568, 0.9322], ["O", 0.5059, 0.8612, 0.7107], ["O", 0.8451, 0.1779, 0.9614], ["Y", 0.7953, 0.9891, 0.9374], ["Y", 0.3447, 0.9444, 0.6924], ["O", 0.1739, 0.8556, 0.6584], ["Y", 0.1871, 0.5487, 0.9312], ["B", 0.3213, 0.0511, 0.7976], ["O", 0.6292, 0.6811, 0.7179], ["O", 0.1934, 0.9458, 0.789], ["Y", 0.7975, 0.3492, 0.6818], ["Y", 0.5903, 0.0114, 0.8079], ["Y", 0.1337, 0.5698, 0.7471], ["Y", 0.8585, 0.3333, 0.9314], ["O", 0.718, 0.3958, 0.9598], ["Y", 0.4823, 0.794, 0.867], ["Y", 0.6049, 0.2284, 0.7454], ["Y", 0.392, 0.8915, 0.9311], ["Y", 0.7271, 0.5899, 0.7467], ["Y", 0.7538, 0.5389, 0.8725], ["O", 0.721, 0.4408, 0.7135], ["Y", 0.1484, 0.1181, 0.6787], ["O", 0.5969, 0.156, 0.7011], ["O", 0.4554, 0.9616, 0.8468], ["Y", 0.9846, 0.7981, 0.9318], ["O", 0.8267, 0.8194, 0.7678], ["O", 0.9863, 0.5002, 0.656], ["O", 0.4787, 0.9655, 0.655], ["O", 0.2492, 0.6833, 0.7891], ["O", 0.3483, 0.4829, 0.9189], ["O", 0.4905, 0.5072, 0.6604], ["B", 0.1362, 0.6871, 0.8007], ["O", 0.0222, 0.4135, 0.8988], ["O", 0.8444, 0.6676, 0.6572], ["O", 0.9652, 0.973, 0.6561], ["O", 0.8605, 0.7391, 0.8455], ["O", 0.5768, 0.455, 0.9075], ["O", 0.4475, 0.1055, 0.7823], ["O", 0.5981, 0.6731, 0.8737], ["O", 0.9764, 0.4025, 0.7146], ["O", 0.015, 0.3528, 0.7758], ["O", 0.2129, 0.3774, 0.9602], ["O", 0.8068, 0.8086, 0.9142], ["Y", 0.5101, 0.351, 0.801], ["O", 0.5673, 0.866, 0.9113], ["Y", 0.4197, 0.4494, 0.8717], ["Y", 0.0548, 0.9239, 0.7511], ["O", 0.1356, 0.7232, 0.8296], ["O", 0.857, 0.555, 0.921], ["O", 0.287, 0.6122, 0.6581], ["O", 0.3268, 0.1135, 0.8244], ["O", 0.6589, 0.8094, 0.9635], ["Y", 0.81, 0.8065, 0.6844], ["B", 0.7917, 0.5313, 0.9477], ["B", 0.3442, 0.4399, 0.9478], ["O", 0.3065, 0.3526, 0.7954], ["O", 0.5255, 0.0686, 0.9599], ["O", 0.9919, 0.016, 0.8311], ["O", 0.3456, 0.7046, 0.96], ["O", 0.0157, 0.6273, 0.7834], ["O", 0.5618, 0.8087, 0.789], ["Y", 0.1247, 0.5516, 0.8594], ["O", 0.8764, 0.0999, 0.8956], ["Y", 0.8422, 0.9115, 0.8715], ["O", 0.9998, 0.992, 0.9554], ["Y", 0.0223, 0.6837, 0.6836], ["Y", 0.2728, 0.314, 0.7458], ["Y", 0.7379, 0.7792, 0.8105], ["O", 0.8455, 0.1993, 0.658], ["O", 0.6412, 0.8173, 0.6583], ["O", 0.8197, 0.9977, 0.7121], ["O", 0.1934, 0.7347, 0.7142]]}, "structure_after_r2scan": {"lattice_angstrom": [[9.567, 5.524, 0.0], [-9.567, 5.524, 0.0], [0.0, 0.0, 45.548]], "sites_fractional": [["Ga", 0.9956, 0.4984, 0.6148], ["Ga", 0.1659, 0.8351, 0.6171], ["Ga", 0.9906, 0.9901, 0.6156], ["Ga", 0.1667, 0.3225, 0.6124], ["Ga", 0.3229, 0.6557, 0.6174], ["Ga", 0.3343, 0.1636, 0.6173], ["Ga", 0.4952, 0.4968, 0.6185], ["Ga", 0.6584, 0.8254, 0.6161], ["Ga", 0.4928, 0.9916, 0.6155], ["Ga", 0.6606, 0.3304, 0.6132], ["Ga", 0.8309, 0.6608, 0.6166], ["Ga", 0.8341, 0.1689, 0.6164], ["N", 0.1635, 0.6663, 0.6026], ["N", 0.3312, 0.9982, 0.6019], ["N", 0.1629, 0.1526, 0.6011], ["N", 0.3315, 0.4957, 0.6017], ["N", 0.4916, 0.8225, 0.6022], ["N", 0.4933, 0.3321, 0.6017], ["N", 0.6635, 0.6617, 0.603], ["N", 0.8257, 0.9966, 0.6027], ["N", 0.663, 0.1614, 0.6021], ["N", 0.8302, 0.4965, 0.6008], ["N", 0.9968, 0.8275, 0.6018], ["N", 0.0004, 0.3326, 0.6017], ["Ga", 0.167, 0.6674, 0.5595], ["Ga", 0.3327, 0.0001, 0.5593], ["Ga", 0.1666, 0.1637, 0.5588], ["Ga", 0.3345, 0.5006, 0.5592], ["Ga", 0.4987, 0.8315, 0.5594], ["Ga", 0.498, 0.3335, 0.5591], ["Ga", 0.6661, 0.6655, 0.5597], ["Ga", 0.8322, 0.9996, 0.5594], ["Ga", 0.6662, 0.1656, 0.5592], ["Ga", 0.8333, 0.5004, 0.5586], ["Ga", 1.0, 0.8325, 0.5593], ["Ga", 0.9998, 0.3334, 0.5588], ["N", 0.0, 0.5, 0.5449], ["N", 0.1667, 0.8333, 0.5449], ["N", 0.0, 0.0, 0.5449], ["N", 0.1667, 0.3333, 0.5449], ["N", 0.3333, 0.6667, 0.5449], ["N", 0.3333, 0.1667, 0.5449], ["N", 0.5, 0.5, 0.5449], ["N", 0.6667, 0.8333, 0.5449], ["N", 0.5, 0.0, 0.5449], ["N", 0.6667, 0.3333, 0.5449], ["N", 0.8333, 0.6667, 0.5449], ["N", 0.8333, 0.1667, 0.5449], ["Ga", 0.0, 0.5, 0.502], ["Ga", 0.1667, 0.8333, 0.502], ["Ga", 0.0, 0.0, 0.502], ["Ga", 0.1667, 0.3333, 0.502], ["Ga", 0.3333, 0.6667, 0.502], ["Ga", 0.3333, 0.1667, 0.502], ["Ga", 0.5, 0.5, 0.502], ["Ga", 0.6667, 0.8333, 0.502], ["Ga", 0.5, 0.0, 0.502], ["Ga", 0.6667, 0.3333, 0.502], ["Ga", 0.8333, 0.6667, 0.502], ["Ga", 0.8333, 0.1667, 0.502], ["N", 0.1667, 0.6667, 0.4879], ["N", 0.3333, 1.0, 0.4879], ["N", 0.1667, 0.1667, 0.4879], ["N", 0.3333, 0.5, 0.4879], ["N", 0.5, 0.8333, 0.4879], ["N", 0.5, 0.3333, 0.4879], ["N", 0.6667, 0.6667, 0.4879], ["N", 0.8333, 1.0, 0.4879], ["N", 0.6667, 0.1667, 0.4879], ["N", 0.8333, 0.5, 0.4879], ["N", 0.0, 0.8333, 0.4879], ["N", 1.0, 0.3333, 0.4879], ["Ga", 0.1667, 0.6667, 0.4449], ["Ga", 0.3333, 1.0, 0.4449], ["Ga", 0.1667, 0.1667, 0.4449], ["Ga", 0.3333, 0.5, 0.4449], ["Ga", 0.5, 0.8333, 0.4449], ["Ga", 0.5, 0.3333, 0.4449], ["Ga", 0.6667, 0.6667, 0.4449], ["Ga", 0.8333, 1.0, 0.4449], ["Ga", 0.6667, 0.1667, 0.4449], ["Ga", 0.8333, 0.5, 0.4449], ["Ga", 0.0, 0.8333, 0.4449], ["Ga", 1.0, 0.3333, 0.4449], ["N", 0.0, 0.5, 0.4309], ["N", 0.1667, 0.8333, 0.4309], ["N", 0.0, 0.0, 0.4309], ["N", 0.1667, 0.3333, 0.4309], ["N", 0.3333, 0.6667, 0.4309], ["N", 0.3333, 0.1667, 0.4309], ["N", 0.5, 0.5, 0.4309], ["N", 0.6667, 0.8333, 0.4309], ["N", 0.5, 0.0, 0.4309], ["N", 0.6667, 0.3333, 0.4309], ["N", 0.8333, 0.6667, 0.4309], ["N", 0.8333, 0.1667, 0.4309], ["Ga", 0.0, 0.5, 0.3879], ["Ga", 0.1667, 0.8333, 0.3879], ["Ga", 0.0, 0.0, 0.3879], ["Ga", 0.1667, 0.3333, 0.3879], ["Ga", 0.3333, 0.6667, 0.3879], ["Ga", 0.3333, 0.1667, 0.3879], ["Ga", 0.5, 0.5, 0.3879], ["Ga", 0.6667, 0.8333, 0.3879], ["Ga", 0.5, 0.0, 0.3879], ["Ga", 0.6667, 0.3333, 0.3879], ["Ga", 0.8333, 0.6667, 0.3879], ["Ga", 0.8333, 0.1667, 0.3879], ["N", 0.1667, 0.6667, 0.3739], ["N", 0.3333, 1.0, 0.3739], ["N", 0.1667, 0.1667, 0.3739], ["N", 0.3333, 0.5, 0.3739], ["N", 0.5, 0.8333, 0.3739], ["N", 0.5, 0.3333, 0.3739], ["N", 0.6667, 0.6667, 0.3739], ["N", 0.8333, 1.0, 0.3739], ["N", 0.6667, 0.1667, 0.3739], ["N", 0.8333, 0.5, 0.3739], ["N", 0.0, 0.8333, 0.3739], ["N", 1.0, 0.3333, 0.3739], ["H", 0.3333, 1.0, 0.3515], ["H", 0.1667, 0.1667, 0.3515], ["H", 0.3333, 0.5, 0.3515], ["H", 0.5, 0.8333, 0.3515], ["H", 0.6667, 0.6667, 0.3515], ["H", 0.6667, 0.1667, 0.3515], ["H", 0.8333, 0.5, 0.3515], ["H", 0.0, 0.8333, 0.3515], ["H", 1.0, 0.3333, 0.3515], ["Ga", 0.0079, 0.5046, 0.0006], ["Ga", 0.1728, 0.8374, 0.9966], ["Ga", 0.0039, 0.0024, 0.9965], ["Ga", 0.1733, 0.3403, 0.0008], ["Ga", 0.3405, 0.6782, 0.9997], ["Ga", 0.3334, 0.1694, 0.9969], ["Ga", 0.4987, 0.5023, 0.0023], ["Ga", 0.6659, 0.8327, 0.0021], ["Ga", 0.5084, 0.0147, 0.9988], ["Ga", 0.6759, 0.3428, 0.0026], ["Ga", 0.832, 0.6676, 0.0038], ["Ga", 0.8396, 0.1714, 0.0013], ["N", 0.1713, 0.6737, 0.0138], ["N", 0.3353, 0.0054, 0.0126], ["N", 0.1684, 0.1694, 0.0126], ["N", 0.3363, 0.5087, 0.0151], ["N", 0.5047, 0.8453, 0.0143], ["N", 0.5027, 0.3346, 0.0132], ["N", 0.6653, 0.6653, 0.016], ["N", 0.8386, 0.0018, 0.0135], ["N", 0.6748, 0.1762, 0.0146], ["N", 0.8415, 0.5054, 0.0155], ["N", 0.0039, 0.8366, 0.0124], ["N", 0.0067, 0.3374, 0.0146], ["Ga", 0.1675, 0.6684, 0.0565], ["Ga", 0.3332, 0.0005, 0.0558], ["Ga", 0.1667, 0.1664, 0.056], ["Ga", 0.3332, 0.5016, 0.0574], ["Ga", 0.5, 0.8351, 0.0568], ["Ga", 0.4994, 0.3324, 0.0568], ["Ga", 0.666, 0.6664, 0.0582], ["Ga", 0.835, 0.0003, 0.0565], ["Ga", 0.6671, 0.1669, 0.0573], ["Ga", 0.8349, 0.5004, 0.058], ["Ga", 0.0023, 0.8353, 0.0561], ["Ga", 0.0011, 0.334, 0.0572], ["N", 0.0, 0.5, 0.0711], ["N", 0.1667, 0.8333, 0.0711], ["N", 0.0, 0.0, 0.0711], ["N", 0.1667, 0.3333, 0.0711], ["N", 0.3333, 0.6667, 0.0711], ["N", 0.3333, 0.1667, 0.0711], ["N", 0.5, 0.5, 0.0711], ["N", 0.6667, 0.8333, 0.0711], ["N", 0.5, 0.0, 0.0711], ["N", 0.6667, 0.3333, 0.0711], ["N", 0.8333, 0.6667, 0.0711], ["N", 0.8333, 0.1667, 0.0711], ["Ga", 0.0, 0.5, 0.114], ["Ga", 0.1667, 0.8333, 0.114], ["Ga", 0.0, 0.0, 0.114], ["Ga", 0.1667, 0.3333, 0.114], ["Ga", 0.3333, 0.6667, 0.114], ["Ga", 0.3333, 0.1667, 0.114], ["Ga", 0.5, 0.5, 0.114], ["Ga", 0.6667, 0.8333, 0.114], ["Ga", 0.5, 0.0, 0.114], ["Ga", 0.6667, 0.3333, 0.114], ["Ga", 0.8333, 0.6667, 0.114], ["Ga", 0.8333, 0.1667, 0.114], ["N", 0.1667, 0.6667, 0.1281], ["N", 0.3333, 1.0, 0.1281], ["N", 0.1667, 0.1667, 0.1281], ["N", 0.3333, 0.5, 0.1281], ["N", 0.5, 0.8333, 0.1281], ["N", 0.5, 0.3333, 0.1281], ["N", 0.6667, 0.6667, 0.1281], ["N", 0.8333, 1.0, 0.1281], ["N", 0.6667, 0.1667, 0.1281], ["N", 0.8333, 0.5, 0.1281], ["N", 0.0, 0.8333, 0.1281], ["N", 1.0, 0.3333, 0.1281], ["Ga", 0.1667, 0.6667, 0.1711], ["Ga", 0.3333, 1.0, 0.1711], ["Ga", 0.1667, 0.1667, 0.1711], ["Ga", 0.3333, 0.5, 0.1711], ["Ga", 0.5, 0.8333, 0.1711], ["Ga", 0.5, 0.3333, 0.1711], ["Ga", 0.6667, 0.6667, 0.1711], ["Ga", 0.8333, 1.0, 0.1711], ["Ga", 0.6667, 0.1667, 0.1711], ["Ga", 0.8333, 0.5, 0.1711], ["Ga", 0.0, 0.8333, 0.1711], ["Ga", 1.0, 0.3333, 0.1711], ["N", 0.0, 0.5, 0.1851], ["N", 0.1667, 0.8333, 0.1851], ["N", 0.0, 0.0, 0.1851], ["N", 0.1667, 0.3333, 0.1851], ["N", 0.3333, 0.6667, 0.1851], ["N", 0.3333, 0.1667, 0.1851], ["N", 0.5, 0.5, 0.1851], ["N", 0.6667, 0.8333, 0.1851], ["N", 0.5, 0.0, 0.1851], ["N", 0.6667, 0.3333, 0.1851], ["N", 0.8333, 0.6667, 0.1851], ["N", 0.8333, 0.1667, 0.1851], ["Ga", 0.0, 0.5, 0.2281], ["Ga", 0.1667, 0.8333, 0.2281], ["Ga", 0.0, 0.0, 0.2281], ["Ga", 0.1667, 0.3333, 0.2281], ["Ga", 0.3333, 0.6667, 0.2281], ["Ga", 0.3333, 0.1667, 0.2281], ["Ga", 0.5, 0.5, 0.2281], ["Ga", 0.6667, 0.8333, 0.2281], ["Ga", 0.5, 0.0, 0.2281], ["Ga", 0.6667, 0.3333, 0.2281], ["Ga", 0.8333, 0.6667, 0.2281], ["Ga", 0.8333, 0.1667, 0.2281], ["N", 0.1667, 0.6667, 0.2421], ["N", 0.3333, 1.0, 0.2421], ["N", 0.1667, 0.1667, 0.2421], ["N", 0.3333, 0.5, 0.2421], ["N", 0.5, 0.8333, 0.2421], ["N", 0.5, 0.3333, 0.2421], ["N", 0.6667, 0.6667, 0.2421], ["N", 0.8333, 1.0, 0.2421], ["N", 0.6667, 0.1667, 0.2421], ["N", 0.8333, 0.5, 0.2421], ["N", 0.0, 0.8333, 0.2421], ["N", 1.0, 0.3333, 0.2421], ["H", 0.3333, 1.0, 0.2645], ["H", 0.1667, 0.1667, 0.2645], ["H", 0.3333, 0.5, 0.2645], ["H", 0.5, 0.8333, 0.2645], ["H", 0.6667, 0.6667, 0.2645], ["H", 0.6667, 0.1667, 0.2645], ["H", 0.8333, 0.5, 0.2645], ["H", 0.0, 0.8333, 0.2645], ["H", 1.0, 0.3333, 0.2645], ["O", 0.7079, 0.0899, 0.7615], ["O", 0.38, 0.058, 0.9069], ["Y", 0.8728, 0.3928, 0.8045], ["O", 0.1768, 0.8412, 0.9555], ["O", 0.6984, 0.2062, 0.8278], ["Y", 0.382, 0.5806, 0.7937], ["O", 0.4692, 0.4869, 0.9616], ["Y", 0.9316, 0.1906, 0.7391], ["O", 0.5599, 0.3836, 0.847], ["O", 0.8053, 0.6382, 0.9629], ["O", 0.4647, 0.3193, 0.7361], ["O", 0.5841, 0.5626, 0.7908], ["O", 0.067, 0.91, 0.8897], ["O", 0.3472, 0.1681, 0.6588], ["Y", 0.1132, 0.4097, 0.6764], ["O", 0.0088, 0.4927, 0.9606], ["O", 0.1306, 0.2625, 0.7092], ["O", 0.3095, 0.5235, 0.745], ["O", 0.9208, 0.7443, 0.7184], ["O", 0.1612, 0.2853, 0.6513], ["Y", 0.6491, 0.8616, 0.7446], ["O", 0.6902, 0.9187, 0.8396], ["Y", 0.5882, 0.6607, 0.9257], ["O", 0.3339, 0.5664, 0.8441], ["O", 0.3021, 0.2222, 0.8796], ["Y", 0.4607, 0.6598, 0.6868], ["Y", 0.2008, 0.0996, 0.9159], ["O", 0.2077, 0.019, 0.7159], ["Y", 0.4743, 0.1485, 0.8635], ["Y", 0.0954, 0.8917, 0.8406], ["O", 0.6802, 0.25, 0.8967], ["Y", 0.0817, 0.2099, 0.8086], ["O", 0.0637, 0.1194, 0.7632], ["O", 0.0172, 0.3295, 0.8358], ["O", 0.6533, 0.3469, 0.6525], ["Y", 0.6641, 0.0086, 0.679], ["O", 0.2658, 0.6977, 0.8952], ["Y", 0.5162, 0.3496, 0.6843], ["O", 0.8885, 0.4674, 0.8516], ["O", 0.7055, 0.3939, 0.777], ["O", 0.3317, 0.1896, 0.9565], ["Y", 0.8363, 0.233, 0.8658], ["Y", 0.5241, 0.2504, 0.932], ["O", 0.5026, 0.8533, 0.7102], ["O", 0.8452, 0.1731, 0.9612], ["Y", 0.7977, 0.9849, 0.9371], ["Y", 0.3405, 0.9316, 0.6924], ["O", 0.1717, 0.8485, 0.6581], ["Y", 0.1848, 0.5426, 0.9312], ["B", 0.3173, 0.0431, 0.798], ["O", 0.6266, 0.6736, 0.7174], ["O", 0.1902, 0.9375, 0.789], ["Y", 0.7956, 0.3412, 0.6822], ["Y", 0.5859, 0.0012, 0.8079], ["Y", 0.1284, 0.5585, 0.7472], ["Y", 0.8557, 0.3272, 0.9314], ["O", 0.7145, 0.3893, 0.9597], ["Y", 0.4789, 0.7851, 0.8669], ["Y", 0.5999, 0.2194, 0.7454], ["Y", 0.3922, 0.8851, 0.931], ["Y", 0.7245, 0.5827, 0.7466], ["Y", 0.7506, 0.5311, 0.8727], ["O", 0.7195, 0.436, 0.7131], ["Y", 0.147, 0.1126, 0.6789], ["O", 0.5971, 0.1493, 0.7014], ["O", 0.4516, 0.9533, 0.8467], ["Y", 0.9815, 0.7902, 0.9317], ["O", 0.8219, 0.811, 0.7676], ["O", 0.9849, 0.4941, 0.6561], ["O", 0.4769, 0.9615, 0.6548], ["O", 0.2449, 0.6732, 0.789], ["O", 0.3462, 0.477, 0.9187], ["O", 0.4885, 0.5014, 0.6599], ["B", 0.1317, 0.6772, 0.8004], ["O", 0.0193, 0.4063, 0.8988], ["O", 0.8426, 0.6639, 0.6568], ["O", 0.965, 0.9678, 0.6559], ["O", 0.8573, 0.7307, 0.8451], ["O", 0.5753, 0.4494, 0.9076], ["O", 0.4429, 0.0981, 0.7824], ["O", 0.5963, 0.6656, 0.8736], ["O", 0.9712, 0.3904, 0.715], ["O", 0.0126, 0.3431, 0.7758], ["O", 0.2113, 0.3736, 0.9601], ["O", 0.8056, 0.8027, 0.9139], ["Y", 0.5084, 0.3426, 0.8016], ["O", 0.5662, 0.8585, 0.9108], ["Y", 0.4178, 0.4423, 0.8723], ["Y", 0.0506, 0.9149, 0.7513], ["O", 0.1303, 0.713, 0.8292], ["O", 0.853, 0.5477, 0.9209], ["O", 0.2873, 0.6078, 0.6575], ["O", 0.323, 0.106, 0.8246], ["O", 0.6593, 0.8068, 0.9632], ["Y", 0.8086, 0.8019, 0.6846], ["B", 0.7888, 0.5248, 0.9477], ["B", 0.3426, 0.4355, 0.9478], ["O", 0.3044, 0.3432, 0.7953], ["O", 0.5249, 0.0631, 0.9595], ["O", 0.9883, 0.0073, 0.8309], ["O", 0.3453, 0.6988, 0.9597], ["O", 0.0119, 0.6175, 0.7828], ["O", 0.557, 0.7985, 0.7887], ["Y", 0.1223, 0.5434, 0.8593], ["O", 0.8715, 0.0923, 0.895], ["Y", 0.8381, 0.9035, 0.8712], ["O", 0.9999, 0.9875, 0.9551], ["Y", 0.0186, 0.6781, 0.6834], ["Y", 0.2709, 0.3063, 0.7461], ["Y", 0.7324, 0.7686, 0.8103], ["O", 0.8398, 0.1917, 0.6574], ["O", 0.64, 0.8125, 0.6579], ["O", 0.816, 0.9898, 0.7119], ["O", 0.1899, 0.7186, 0.7131]]}, "definitions": "The barrier for holes is the channel's valence edge less the insulator's, and that for electrons is the insulator's conduction edge less the channel's. By our own rule, the glass's valence edge passes over one filled level for every 20 anions, which in oxides usually puts it 0.2 to 0.7 eV under the highest, and with nitrogen can put it further. Its conduction edge passes over up to as many empty levels that are spread over fewer than ten atoms.", "run_times": ["r²SCAN and HSE06 on the channel's crystal (4 atoms): 11 s on 16 vCPUs (Intel Xeon).", "melt, quench and vibrations of the glass with PET-MAD, 6 runs (100 atoms): 1,810 to 1,949 s each on 4 vCPUs (AMD EPYC).", "r²SCAN relaxation of the glass in the DFT code, 6 runs (100 atoms): 137 to 576 s each on 16 vCPUs (Intel Xeon).", "levels of the glass in the DFT code, once with HSE06 and twice with dielectric-dependent PBE0, 6 runs (100 atoms): 255 to 721 s each on 16 vCPUs (Intel Xeon).", "melt and quench of the insulator on the channel with PET-MAD, 10 runs (282 atoms): 1,181 to 2,729 s each on 16 vCPUs (AMD EPYC).", "r²SCAN relaxation of the stack in the DFT code, 10 runs (372 atoms): 343 to 1,846 s each on 16 vCPUs (Intel Xeon)."]}